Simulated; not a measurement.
{"formula": "La6P3Se2S", "space_group": "C2/m", "property": "optical response and colour of a metal", "method": {"name": "r²SCAN+rVV10", "program": "dft", "known_error": "In our tests on 21 metals, its reflectance near 633 nm missed the measured one by 4 percentage points in the median, but by 19 to 28 in copper, TiN and AuAl₂, and in an earlier test by 38 in VN."}, "notes": ["The spectrum is that of independent particles, without local fields or spin–orbit coupling. The free electrons' damping isn't calculated, but taken as 0.1 eV. The transitions between bands are smeared by 0.1 eV, and their lifetimes, which would smooth peaks and dips, are left out.", "A reflectance is a flat surface's at normal incidence, and the colour is that of its mirror reflection in daylight. They and ε are means over polarisations. The film is free-standing and has that mean ε, and the sunlight is AM1.5G. The sphere is far smaller than the wavelength, and a value for a range is a mean over photon energy.", "r²SCAN+rVV10 misplaces the f levels of La, so the transitions from or to them are unreliable.", "The lowest plasmon is taken as the first energy at which ε₁ rises through zero with an ε₂ under 2, or under 5 if that zero is sharp. The strongest peak of energy loss can lie far higher."], "values": {"unscreened_plasma_energy_of_free_electrons_eV": 4.01, "least_unscreened_plasma_energy_over_polarisations_eV": 3.82, "polarisation_of_plasmon_and_onset": "none, as they are those of the mean ε", "lowest_plasmon_eV": 1.55, "interband_onset_eV": null, "width_of_clear_window_above_plasmon_eV": 0.58, "reflectance_percent": {"450 nm": 28, "550 nm": 22, "633 nm": 13, "650 nm": 11}, "permittivity_at_633_nm": {"ε1": 4.4, "ε2": 0.83}, "interband_ε2": {"0.5 eV": 7.6, "0.75 eV": 3.0, "1 eV": 1.3, "1.25 eV": 0.59, "1.5 eV": 0.38, "2 eV": 0.7, "3 eV": 5.0, "5 eV": 7.6}, "colour_CIELAB": {"L*": 53, "a*": -10, "b*": -11, "C*": 15}, "sunlight_absorbed_by_an_opaque_piece_percent": 57, "daylight_through_a_10_nm_film_percent": 74, "width_of_hyperbolic_range_eV": 0.0, "absorption_of_a_small_sphere_in_water_um2_per_um3": {"400 to 700 nm": 8.3, "700 to 1350 nm": 25}, "mean_interband_ε2_from_800_to_2500_nm": 2.1}, "structure": {"cell": {"a": 18.623, "b": 4.251, "c": 8.554, "beta": 103.65}, "sites": [["La", "4i", 0.163, 0, 0.0924], ["La", "4i", 0.1677, 0, 0.5737], ["La", "4i", 0.4964, 0, 0.752], ["P", "2a", 0, 0, 0], ["P", "4i", 0.3328, 0, 0.6658], ["Se", "4i", 0.3336, 0, 0.1666], ["S", "2c", 0, 0, 0.5]], "relaxed_in": "r²SCAN+rVV10", "starting_structure": "a calculated one from the Alexandria database"}, "ground_state": {"method": "r²SCAN+rVV10", "program": "dft", "energy_above_hull_meV_per_atom": 3, "magnetic_order": "none"}, "notes_on_the_results": {"notes": ["The free electrons' plasma energy is 4.01 eV (4.1 at 30° from a, 4.1 along b and 3.8 at 16° from c). With the transitions between bands, the lowest plasmon lies at 1.55 eV, where the mean ε₁ rises through zero and ε₂, with the free electrons' part, is 0.80.", "Up to 8 eV, the mean ε₂ of the transitions between bands has local peaks of 6.0 at 2.8 eV, 9.0 at 4.7 eV and 8.7 at 7.1 eV. It is already over 1 at 0.3 eV, the lowest energy that is looked at, so no onset is given. But it falls under 1 higher up. Counting only energies below 5 eV, it stays there longest from 1.07 eV, and that stretch ends at 2.13 eV. It stays under 1 from the plasmon up to 2.13 eV, which is a clear window of 0.58 eV.", "Between 0.5 and 5 eV, a small sphere of it in water absorbs with its most prominent peak at 1.33 eV, where its cross-section for each volume is 128 μm² per μm³ and ε is −3.5 + 0.92i for the polarisation that absorbs most. The sphere's plasmon needs ε₁ near −3.5 and a small ε₂.", "From 6.96 eV to 7.18 eV, ε₁ is negative for one polarisation and positive for another. But to count as hyperbolic it has to be larger in size than ε₂ in both, and no such range is 0.05 eV wide. Within that stretch it comes nearest at 7.11 eV, where ε is −1.1 + 8.4i at 50° from a and 1.1 + 9.1i at 36° from c."]}, "run_times": {"this_property": ["r²SCAN+rVV10 single point with independent-particle optics (12 atoms, 200 k-points, 100-point k-mesh for the optics, 223 bands, k·p interpolation between the k-points): 90 s on 16 vCPUs (AMD EPYC)."]}}